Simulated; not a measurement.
{"formula": "TaAl3", "space_group": "I4/mmm", "property": "optical response and colour of a metal", "method": {"name": "r²SCAN", "program": "dft", "known_error": "In our tests on 21 metals, its reflectance near 633 nm missed the measured one by 4 percentage points in the median, but by 19 to 28 in copper, TiN and AuAl₂, and in an earlier test by 38 in VN."}, "notes": ["The spectrum is that of independent particles, without local fields or spin–orbit coupling. The free electrons' damping isn't calculated, but taken as 0.1 eV. The transitions between bands are smeared by 0.1 eV, and their lifetimes, which would smooth peaks and dips, are left out.", "A reflectance is a flat surface's at normal incidence, and the colour is that of its mirror reflection in daylight. They and ε are means over polarisations. The film is free-standing and has that mean ε, and the sunlight is AM1.5G. The sphere is far smaller than the wavelength, and a value for a range is a mean over photon energy.", "The lowest plasmon is taken as the first energy at which ε₁ rises through zero with an ε₂ under 2, or under 5 if that zero is sharp. The strongest peak of energy loss can lie far higher. Over 8 eV ε₁ often grazes zero, so the plasmon can be many eV wide, and another zero could have counted. Its energy hasn't been tested against measurement."], "values": {"unscreened_plasma_energy_of_free_electrons_eV": 1.98, "polarisation_of_plasmon_and_onset": "none, as they are those of the mean ε", "lowest_plasmon_eV": 18.08, "interband_onset_eV": null, "reflectance_percent": {"450 nm": 56, "550 nm": 52, "633 nm": 54, "650 nm": 55}, "permittivity_at_633_nm": {"ε1": 21, "ε2": 32}, "interband_ε2": {"0.5 eV": 6.7, "0.75 eV": 11, "1 eV": 12, "1.25 eV": 14, "1.5 eV": 15, "2 eV": 31, "3 eV": 34, "5 eV": 13}, "colour_CIELAB": {"L*": 78, "a*": 2, "b*": -3, "C*": 3}, "sunlight_absorbed_by_an_opaque_piece_percent": 48, "daylight_through_a_10_nm_film_percent": 15, "width_of_hyperbolic_range_eV": 0.0, "absorption_of_a_small_sphere_in_water_um2_per_um3": {"400 to 700 nm": 5.5, "700 to 1350 nm": 1.9}, "mean_interband_ε2_from_800_to_2500_nm": 12}, "structure": {"cell": {"a": 3.836, "c": 8.504}, "sites": [["Ta", "2a", 0, 0, 0], ["Al", "2b", 0, 0, 0.5], ["Al", "4d", 0, 0.5, 0.25]], "relaxed_in": "r²SCAN", "starting_structure": "a measured one from the Crystallography Open Database"}, "ground_state": {"method": "r²SCAN", "program": "dft", "energy_above_hull_meV_per_atom": 0, "magnetic_order": "none"}, "notes_on_the_results": {"notes": ["The free electrons' plasma energy is 1.98 eV (1.9 across c and 2.1 along c). The mean ε₁ first rises through zero at 0.33 eV, but with an ε₂ of 14 that is too damped to count as a plasmon. The lowest zero that is sharp, or has little loss, is the plasmon at 18.08 eV.", "Up to 8 eV, the mean ε₂ of the transitions between bands has local peaks of 32 at 2.0 eV and 38 at 3.1 eV. It is already over 1 at 0.3 eV, the lowest energy that is looked at, so no onset is given. A clear window, in which it stays under 1 just above the plasmon, is looked for only where the plasmon lies under 5 eV.", "At 633 nm, by axis, ε is 19 + 19i across c and 25 + 57i along c. Depending on the polarisation, it reflects 49% across c and 65% along c, a contrast of 16 points.", "The absorption of a small sphere of it in water has no strong, clear peak between 0.5 and 5 eV, but rises to 40 μm² per μm³ by 5 eV. The sphere's plasmon needs ε₁ near −3.5 and a small ε₂.", "From 2.33 eV to 3.25 eV, ε₁ is negative for one polarisation and positive for another, and that is the widest of several such stretches. But to count as hyperbolic it has to be larger in size than ε₂ in both, and no such range is 0.05 eV wide. Within that stretch it comes nearest at 3.10 eV, where ε is 16 + 43i across c and −9.3 + 26i along c."]}, "run_times": {"this_property": ["r²SCAN single point with independent-particle optics (4 atoms, 972 k-points, 25 empty bands): 4.0 min on 4 vCPUs (Intel Xeon)."]}}